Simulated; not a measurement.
{"formula": "Ba3Fe2HfO9", "space_group": "P-3m1", "property": "plasma frequency and Fermi velocity", "method": {"name": "r²SCAN+U (U = 2.5 eV on Fe)", "program": "The DFT code and BoltzTraP2 26.3.1", "known_error": "In our tests on 28 metals, its plasma frequencies missed the measured ones by 13% in the median and were mostly too high, most of all in the magnets Fe and FeSn, at 1.7 and 2.6 times the measured."}, "notes": ["BoltzTraP2 interpolated the bands from 2206 irreducible k-points. The sums over the Fermi surface are at 300 K, without spin–orbit coupling. The plasma frequency is Drude's, unscreened. All electrons are taken to have one mean free path λ, which isn't calculated. Correlations that make electrons heavier are left out.", "These figures depend on the U, and this method can leave a real Mott insulator metallic.", "These are the figures of the magnetic order that is given, and can change much with that order.", "The remaining notes are on the crystal's structure and ground state.", "r²SCAN+U can choose the wrong magnetic order, or give one to a crystal that really has none."], "caution": "Some of these results are doubtful; see the notes after them.", "values": {"plasma_frequency_eV": 1.3, "rms_fermi_velocity_1e5_m_per_s": 3.06, "resistivity_times_mean_free_path_1e-16_ohm_m2": 98.5, "lowest_plasma_frequency_eV": 1.23, "highest_plasma_frequency_eV": 1.34, "resistivity_times_mean_free_path_along_best_axis_1e-16_ohm_m2": 93.8, "resistivity_times_mean_free_path_along_worst_axis_1e-16_ohm_m2": 109, "spin_polarisation_of_current_percent": 100}, "structure": {"cell": {"a": 5.7, "c": 6.978}, "sites": [["Ba", "1a", 0, 0, 0], ["Ba", "2d", "1/3", "2/3", 0.3255], ["Fe", "2d", "1/3", "2/3", 0.8343], ["Hf", "1b", 0, 0, 0.5], ["O", "3e", 0.5, 0, 0], ["O", "6i", 0.1711, 0.8289, 0.673]], "relaxed_in": "r²SCAN+U (U = 2.5 eV on Fe)", "starting_structure": "a calculated one from the Alexandria database"}, "ground_state": {"method": "r²SCAN+U", "program": "dft", "energy_above_hull_meV_per_atom": 46, "magnetic_order": "ferromagnetic"}, "notes_on_the_results": {"notes": ["The plasma frequency is 1.34 eV in the ab plane and 1.23 along c, with a root mean square of 1.30.", "The resistivity times λ is 93.8 × 10⁻¹⁶ Ω m² in the ab plane and 109 along c, with a harmonic mean of 98.5.", "The mean plasma frequency is 1.30 eV for the majority spin and 0.06 eV for the minority spin, which add in squares. In these sums the two spins have 0.09 and 0.00 states per eV and atom. With one relaxation time, the current's spin polarisation is 100%, in favour of the majority spin.", "In this method it has few carriers, whose number rests on a slight overlap of the bands, so these figures are only rough.", "The remaining notes are on the crystal's structure and ground state.", "The Fe ions lie on a symmetry axis and, by a rough count from the net moment, may have their d level partly filled, and no run started from a Jahn–Teller distortion that alternates from ion to ion. So r²SCAN+U could have missed a gap that needs such a distortion, or an order of the orbitals or charges.", "The crystal comes out as a metal with its U, which suits insulators: a U favours moments, and an order of charges or orbitals that would open a gap can be missed."]}, "run_times": {"this_property": ["r²SCAN+U single point with band energies, 13 runs (15 atoms, 486 k-points, spin-polarised): from 20 s (bands at 55 k-points) to 61 s (bands at 552 k-points) on 16 vCPUs (AMD EPYC), summing to 9.7 min.", "BoltzTraP2, band interpolation and Boltzmann transport, 5 runs (15 atoms, 11 bands): from 4 s (55 irreducible k-points) to 41 s (2,206 irreducible k-points) on 4 vCPUs (AMD EPYC), summing to 62 s.", "Together these used 2.7 vCPU-hours."]}}